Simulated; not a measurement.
{"formula": "C2H10AlN", "space_group": "P2_1/c", "property": "band gap", "method": {"name": "HSE06, without phonons or spin–orbit coupling, but for the values that name the coupling", "program": "dft", "known_error": "In our tests on crystals of molecules or rare-gas atoms, HSE06's gap was 2 to 4.6 eV narrower than our G₀W₀'s and 3.8 narrower than one measured band gap, though 0.3 above one edge of absorption."}, "values": {"band_gap_eV": 6.33, "gap_type": "direct", "valence_top_at": "Γ", "conduction_bottom_at": "Γ", "least_direct_gap_eV": 6.33, "band_gap_with_spin_orbit_eV": 6.33}, "structure": {"cell": {"a": 8.412, "b": 5.659, "c": 10.906, "beta": 104.49}, "sites": [["N", "4e", 0.2287, 0.1789, 0.3276], ["H", "4e", -0.0004, 0.187, 0.4571], ["H", "4e", 0.0608, 0.7276, 0.8362], ["H", "4e", 0.1281, 0.2545, 0.2667], ["H", "4e", 0.2674, 0.0376, 0.9566], ["H", "4e", 0.2342, 0.5882, 0.694], ["H", "4e", 0.2907, 0.5656, 0.0534], ["H", "4e", 0.3671, 0.0063, 0.8319], ["H", "4e", 0.3622, 0.1599, 0.1867], ["H", "4e", 0.4443, 0.2112, 0.9566], ["H", "4e", 0.4208, 0.5467, 0.8125], ["Al", "4e", 0.1273, 0.5274, 0.9412], ["C", "4e", 0.3332, 0.3683, 0.3974], ["C", "4e", 0.3165, 0.0426, 0.2499]], "relaxed_in": "r²SCAN+rVV10", "starting_structure": "a measured one from the Crystallography Open Database"}, "ground_state": {"method": "r²SCAN+rVV10", "program": "dft", "energy_above_hull_meV_per_atom": 267, "band_gap_eV": 5.45, "magnetic_order": "none"}, "notes_on_the_results": {"notes": ["Spin–orbit coupling doesn't change the gap in r²SCAN on this structure, and so is taken not to change HSE06's.", "The remaining notes are on the crystal's structure and ground state.", "Its volume ends 8% smaller and its cell's b ends 6% shorter than in the measured structure from which it began. The calculation leaves out thermal and zero-point expansion."]}, "run_times": {"this_property": ["HSE06 single point with band energies (56 atoms, 12 k-points, bands at 7 k-points): 23 s on 16 vCPUs (AMD EPYC).", "r²SCAN single point, 2 runs (56 atoms): 6 s (24 k-points) and 9 s (80 k-points) on 16 vCPUs (AMD EPYC).", "r²SCAN single point with band energies, 2 runs (56 atoms, 24 k-points): 8 s (bands at 5 k-points) and 14 s (bands at 60 k-points) on 16 vCPUs (AMD EPYC).", "r²SCAN+SOC single point with band energies (56 atoms, 24 k-points, with a search for the band edges over many further k-points): 19 s on 16 vCPUs (AMD EPYC).", "Together these used 21 vCPU-minutes.", "Of these, the runs added for a study of the band edges with spin–orbit coupling (methods run: r²SCAN, r²SCAN+SOC) used 15 vCPU-minutes.", "A calculation may also rest on runs that weren't added for it."]}}